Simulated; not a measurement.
{"formula": "ScNiSn", "space_group": "P-62m", "property": "electron–phonon coupling and superconductivity", "method": {"name": "An attempt at harmonic phonons and their coupling to the electrons by linear response in PBEsol, with spin–orbit coupling", "program": "dft", "known_error": "In our tests on 11 heavy superconductors it gave 0.4 to 3.4 times the measured transition temperatures, and typically 0.8 times."}, "notes": ["The second relaxation has no spin–orbit coupling.", "It's in PBEsol since we don't run r²SCAN's linear response with spin–orbit coupling."], "structure": {"cell": {"a": 7.188, "c": 3.529}, "sites": [["Sc", "3f", 0.396, 0, 0], ["Ni", "1a", 0, 0, 0], ["Ni", "2d", "1/3", "2/3", 0.5], ["Sn", "3g", 0.7297, 0, 0.5]], "relaxed_in": "r²SCAN", "starting_structure": "a calculated one from the Materials Project"}, "values": {"electron_phonon_coupling_lambda": null, "superconducting_temperature_K": null}, "ground_state": {"method": "r²SCAN", "program": "dft", "energy_above_hull_meV_per_atom": 0, "magnetic_order": "none"}, "notes_on_the_results": {"notes": ["No value is given. In PBEsol it has an imaginary harmonic phonon, of 7.8i meV at q = (0, 0, 0.5) in the reciprocal axes of the cell that is given. The crystal may distort, or be held by its atoms' own motion, or the functional may be wrong. In that phonon, Ni has 93% of the atoms' mean square displacement. That displacement is 93% along c. Of the mean square motion between Ni and its nearest neighbours (Sc and Sn), 14% is along the bonds and the rest across them. For the linear response, the crystal was first relaxed again in PBEsol, where its volume is 2.2% smaller."]}, "run_times": {"this_property": ["PBEsol single point, 2 runs (9 atoms): 7 s (112 k-points) and 16 s (686 k-points) on 4 vCPUs (Intel Xeon).", "PBEsol relaxation (9 atoms, 297 k-points, 6 steps): 22 s on 4 vCPUs (Intel Xeon).", "PBEsol+SOC DFPT electron–phonon coupling with its ground state, Boltzmann resistivity and Eliashberg equations, stopped early after an imaginary phonon (9 atoms, 128 k-points, 16-point q-mesh): 9.7 min on 60 vCPUs (Intel Xeon).", "Together these used 9.8 vCPU-hours."]}}